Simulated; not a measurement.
{"formula": "SrCaF2", "space_group": "R-3m", "property": "relaxed structure and formation energy", "method": {"name": "r²SCAN", "program": "dft", "known_error": "On oxides and halides in our tests, it missed measured formation enthalpies by 0.07 eV per atom and volumes by 1% on average. Its competing phases and elements may have used any of our builds. Put on one zero, their energies agreed within 0.13 meV per atom in nine of ten, but about one magnetic run in fifty ended in another state."}, "notes": ["A learned potential took the relaxation's first steps, and DFT finished it. No distortion of lower symmetry was looked for, except any that an order of spins or orbitals brings, so the crystal may be unstable against one.", "The hull is built from a list of measured and predicted phases of these elements, in the same method. Most of those were relaxed by a learned potential and then loosely by DFT, which in a few left the potential's cell as it was.", "The states at the Fermi level are averaged over about 0.1 eV.", "The formation energy is relative to fcc Sr (ferromagnetic in r²SCAN, unlike the real metal; the moments lower that metal by about 8 meV per Sr atom), fcc Ca and F₂ molecules.", "Our list of phases has no other structure of this formula, so none was compared."], "caution": "Some of these results are doubtful; see the notes after them.", "structure": {"cell": {"a": 4.14, "c": 18.616}, "sites": [["Sr", "3a", 0, 0, 0], ["Ca", "3b", 0, 0, 0.5], ["F", "6c", 0, 0, 0.3778]], "relaxed_in": "r²SCAN", "before_relaxation": {"source": "a calculated one from the Alexandria database", "space_group": "R-3m", "cell": {"a": 4.164, "c": 18.905}, "sites": [["Sr", "3a", 0, 0, 0], ["Ca", "3b", 0, 0, 0.5], ["F", "6c", 0, 0, 0.3788]]}}, "values": {"formation_energy_eV_per_atom": -3.104, "energy_above_hull_meV_per_atom": 81, "cohesive_energy_eV_per_atom": 4.51, "band_gap_eV": 0.0, "states_at_fermi_level_per_eV_per_atom": 0.18, "unenhanced_sommerfeld_coefficient_mJ_per_K2_per_mol_of_atoms": 0.43, "density_g_per_cm3": 2.99, "volume_Å3_per_atom": 23.03, "magnetic_order": "none", "dimensions_of_bonding": 3, "is_polar": false, "nearest_neighbours_Å": {"Ca–F": 2.27, "Sr–F": 2.53}, "neighbours": {"Sr": "6 F at 2.53 Å", "Ca": "2 F at 2.27 Å (180° apart)", "F": "1 Ca at 2.27 Å and 3 Sr at 2.53 Å"}, "shortest_distances_of_other_pairs_Å": {"Sr–Ca": 3.92}, "lowest_mixture_of_other_formulas": [{"formula": "CaF2", "space_group": "Fm-3m", "share_of_atoms": 0.5, "formation_energy_eV_per_atom": -4.245, "structure_is_from": "the Materials Project"}, {"formula": "SrF2", "space_group": "Fm-3m", "share_of_atoms": 0.25, "formation_energy_eV_per_atom": -4.24, "structure_is_from": "the Materials Project"}, {"formula": "Sr2Ca", "space_group": "P-3m1", "share_of_atoms": 0.25, "formation_energy_eV_per_atom": -0.01, "structure_is_from": "our own calculations"}], "energy_above_that_mixture_meV_per_atom": 81}, "notes_on_the_results": {"notes": ["Through its 6 F, Sr shares edges with 6 Sr. That count leaves out Ca.", "No moments survive from a start with parallel spins.", "It has no gap, as the valence and conduction bands overlap, by at least 0.24 eV.", "Its bands, in r²SCAN, touch or overlap only slightly, and that functional can close a real gap."]}, "run_times": {"relaxation_and_ground_state": ["The learned potential PET-MAD, first guess at the structure, which DFT may not use (4 atoms): 13 s on 4 vCPUs (AMD EPYC).", "r²SCAN single point, 3 runs (4 atoms): from 6 s (196 k-points, light settings) to 9 s (196 k-points, spin-polarised, light settings) on 4 vCPUs (Intel Xeon), summing to 24 s.", "r²SCAN relaxation (4 atoms, 500 k-points, 5 steps): 14 s on 4 vCPUs (Intel Xeon).", "r²SCAN relaxation (4 atoms, 2,560 k-points, 3 steps): 12 s on 16 vCPUs (Intel Xeon).", "r²SCAN single point with band energies, 3 runs (4 atoms, 500 k-points): from 8 s (bands at 30 k-points) to 13 s (bands at 264 k-points) on 4 vCPUs (Intel Xeon), summing to 30 s.", "r²SCAN single point with band energies (4 atoms, 500 k-points, bands at 838 k-points): 10 s on 16 vCPUs (Intel Xeon).", "Together these used 11 vCPU-minutes."]}}